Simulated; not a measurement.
{"formula": "CuCo4AlSe8", "space_group": "F-43m", "property": "spin–orbit splittings at the band edges", "method": {"name": "r²SCAN with spin–orbit coupling", "program": "dft", "known_error": "In our tests on 11 semiconductors with no atom heavier than tellurium, r²SCAN's split-off energies were typically 5% under the measured ones (in Carrier and Wei, arXiv:cond-mat/0403409), while its gaps are usually too narrow, and its spin splittings have had only one test against measurement (Sakano et al., arXiv:1205.3005)."}, "notes": ["The bands, and so the gap, were made self-consistent with spin–orbit coupling, with no atom moved.", "Coordinates of k are in the reciprocal axes of the conventional cell.", "The remaining notes are on the crystal's structure and ground state.", "r²SCAN puts Cu's and Ag's filled d levels too high, so such a compound's gap is typically 0.6 to 1.1 eV too narrow, and can close."], "values": {"r²SCAN_gap_without_the_coupling_eV": 0.57, "r²SCAN_gap_with_the_coupling_eV": 0.44, "valence_top_at": "Γ", "conduction_bottom_at": "near k = (1, 0.12, 0.12)", "valence_split_off_energy_eV": 0.38, "valence_spin_splitting_meV": 0, "conduction_spin_splitting_meV": 0}, "structure": {"cell": {"a": 10.072}, "sites": [["Cu", "4a", 0, 0, 0], ["Co", "16e", 0.6278, 0.6278, 0.6278], ["Al", "4c", 0.25, 0.25, 0.25], ["Se", "16e", 0.3876, 0.3876, 0.3876], ["Se", "16e", 0.8614, 0.8614, 0.8614]], "relaxed_in": "r²SCAN", "starting_structure": "a guess, made by putting other elements into a structure that a learned potential had relaxed, and scaling its cell"}, "ground_state": {"method": "r²SCAN", "program": "dft", "energy_above_hull_meV_per_atom": 16, "magnetic_order": "none"}, "notes_on_the_results": {"notes": ["Without the coupling, the valence edge at Γ is a threefold level. With it, the edge there is fourfold, counting spins, and a twofold level lies 379 meV lower, which is the split-off energy.", "Without the coupling, the conduction edge isn't a threefold level that lies clear of the other bands, so it gets no split-off energy.", "Spins at the valence edge: the band's two branches lie within 1 meV of each other. At Γ the level is fourfold, or nearly, so no one linear coefficient describes it.", "Spins at the conduction edge: the band's two branches lie within 1 meV of each other. The edge lies 0.110 Å⁻¹ from X, where time reversal makes them meet, and 31 meV lower than the band there. That is more than the splitting, so the edge has been moved by something else, and no linear coefficient describes it."]}, "run_times": {"this_property": ["r²SCAN+SOC single point with band energies (14 atoms, 4×4×4 k-mesh, with a search for the band edges over many further k-points): 36 s on 16 vCPUs (AMD EPYC)."]}}